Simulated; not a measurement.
{"formula": "Sr2PbSe3", "space_group": "Immm", "property": "spin–orbit splittings at the band edges", "method": {"name": "r²SCAN with spin–orbit coupling", "program": "dft", "known_error": "In our tests on 11 semiconductors with no atom heavier than tellurium, r²SCAN's split-off energies were typically 5% under the measured ones (in Carrier and Wei, arXiv:cond-mat/0403409), while its gaps are usually too narrow, and its spin splittings have had only one test against measurement (Sakano et al., arXiv:1205.3005)."}, "notes": ["The bands, and so the gap, were made self-consistent with spin–orbit coupling, with no atom moved.", "The crystal has an inversion, which with time reversal keeps every level twofold, so no band's spins are split.", "Coordinates of k are in the reciprocal axes of the conventional cell.", "The remaining notes are on the crystal's structure and ground state.", "The gap in r²SCAN+rVV10 is typically 20 to 30% too narrow, by our tests.", "With spin–orbit coupling a gap in r²SCAN+rVV10 is usually too narrow, so it needn't be nearer the real one than the gap without."], "structure": {"cell": {"a": 4.393, "b": 6.203, "c": 13.21}, "sites": [["Sr", "4i", 0, 0, 0.3344], ["Pb", "2a", 0, 0, 0], ["Se", "2d", 0.5, 0, 0.5], ["Se", "4j", 0.5, 0, 0.1669]], "relaxed_in": "r²SCAN+rVV10", "starting_structure": "a calculated one from the Alexandria database"}, "values": {"r²SCAN_gap_without_the_coupling_eV": 2.32, "r²SCAN_gap_with_the_coupling_eV": 1.85, "valence_top_at": "zone-boundary point k = (0, 0.5, 0.5)", "conduction_bottom_at": "zone-boundary point k = (0, 0.5, 0.5)", "valence_spin_splitting_meV": 0, "valence_spin_splitting_coefficient_α_eV_Å": 0, "conduction_spin_splitting_meV": 0, "conduction_spin_splitting_coefficient_α_eV_Å": 0}, "ground_state": {"method": "r²SCAN+rVV10", "program": "dft", "energy_above_hull_meV_per_atom": 8, "magnetic_order": "none"}, "notes_on_the_results": {"notes": ["Without the coupling, the conduction edge at the zone-boundary point k = (0.5, 0.5, 0) has three levels within 1.78 eV. With it, the second pair of levels there lies 1.49 eV higher than the first, and the third 2.22 eV higher. The closest fit to one threefold level has a split-off energy of 1.21 eV. That doesn't count as a value, since levels so far apart may be unrelated, and fit by chance.", "Without the coupling, the valence edge isn't a threefold level that lies clear of the other bands, so it gets no split-off energy."]}, "run_times": {"this_property": ["r²SCAN single point, 2 runs (6 atoms): 3 s (48 k-points) and 10 s (192 k-points) on 4 vCPUs.", "r²SCAN single point with band energies, 2 runs (6 atoms, 48 k-points): 3 s (bands at 18 k-points) and 15 s (bands at 78 k-points) on 4 vCPUs.", "r²SCAN+SOC single point with band energies (6 atoms, 48 k-points, with a search for the band edges over many further k-points): 13 s on 16 vCPUs (Intel Xeon).", "Together these used 5.5 vCPU-minutes."]}}